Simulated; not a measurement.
{"formula": "Ba2BiNbO6", "space_group": "C2/m", "property": "electronic permittivity and Born charges", "method": {"name": "HSE06 perturbation theory, with the ions held, on the structure from r²SCAN", "program": "dft", "known_error": "In our tests of HSE06 on 19 crystals without moments, the electronic permittivity was typically 2% from the measured one, and at worst 35% too low."}, "notes": ["The indices and the reflectance, at normal incidence, hold well below the gap and above the vibrations, and the polarisability is by Clausius and Mossotti's relation. A single permittivity is a mean over directions, and the single index and the reflectance follow from the mean electronic permittivity. The principal indices are listed lowest first, and the birefringence is their spread.", "Tensors have x along a and y in the plane of a and b, and a Born tensor is that of the atom at its site's listed position, with a row for each direction of the field. An element's sites are numbered in the structure's order.", "The structure's stability wasn't tested in HSE06.", "The values leave out spin–orbit coupling.", "The remaining notes are on the crystal's structure and ground state.", "With spin–orbit coupling a gap in r²SCAN is usually too narrow, so it needn't be nearer the real one than the gap without."], "values": {"electronic_permittivity": 5.1, "refractive_index": 2.26, "principal_refractive_indices": [2.251, 2.26, 2.266], "birefringence": 0.015, "reflectance_below_the_gap": 0.149, "electronic_polarisability_Å3_per_formula_unit": 21.7, "electronic_permittivity_tensor": [[5.11, 0, 0], [0, 5.07, 0], [0, 0, 5.14]], "born_charges_e": [{"site": "Ba", "mean": 2.73, "tensor": [[2.71, 0, -0.08], [0, 2.71, 0], [-0.1, 0, 2.79]]}, {"site": "Bi", "mean": 5.56, "tensor": [[5.51, 0, -0.44], [0, 5.35, 0], [0.38, 0, 5.83]]}, {"site": "Nb", "mean": 8.07, "tensor": [[8.17, 0, 0.41], [0, 8.04, 0], [-0.32, 0, 7.99]]}, {"site": "O1", "mean": -3.2, "tensor": [[-4.45, 0, -1.94], [0, -1.67, 0], [-1.97, 0, -3.48]]}, {"site": "O2", "mean": -3.18, "tensor": [[-2.55, 1.29, 1.02], [1.28, -3.86, -1.72], [1.02, -1.61, -3.11]]}]}, "structure": {"cell": {"a": 10.46, "b": 6.044, "c": 6.111, "beta": 125.28}, "sites": [["Ba", "4i", 0.2489, 0, 0.744], ["Bi", "2a", 0, 0, 0], ["Nb", "2d", 0, 0.5, 0.5], ["O", "4i", 0.271, 0, 0.2066], ["O", "8j", 0.0351, 0.2675, 0.3075]], "relaxed_in": "r²SCAN", "starting_structure": "a calculated one from the Alexandria database"}, "ground_state": {"method": "r²SCAN", "program": "dft", "energy_above_hull_meV_per_atom": 22, "magnetic_order": "none"}, "notes_on_the_results": {"notes": ["The remaining notes are on the crystal's structure and ground state.", "Without spin–orbit coupling, a wide gap in r²SCAN of an oxide of Bi is typically within about 10% of the measured edge of absorption."]}, "run_times": {"this_property": ["HSE06 single point (10 atoms, 3×3×3 k-mesh): 14 s on 16 vCPUs (Intel Xeon).", "HSE06 DFPT permittivity and Born charges with their ground state (10 atoms, 3×3×3 k-mesh, further k-points of its own for the field's response): 1.8 min on 16 vCPUs (Intel Xeon).", "Together these used 33 vCPU-minutes."]}}